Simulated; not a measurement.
{"formula": "CoIn2Se4", "space_group": "I-42m", "property": "magnetic ordering temperature, exchange couplings and magnons", "method": {"name": "r²SCAN+rVV10 fit to collinear orders' energies, with a classical Monte Carlo", "program": "The DFT code and UppASD 6.0.2", "known_error": "On insulators in our tests, it came within a quarter of the measured ordering temperature for 8 of 17, and was mostly too high."}, "notes": ["These values belong to the calculated collinear order, which may well not be the real one, and another order would have others.", "The couplings are from the energies of collinear orders, with the relaxed crystal held. 12 runs were made, in cells of up to 28 atoms. The k-meshes have 15 to 36 points.", "The Curie–Weiss temperature is much rougher than an ordering temperature, and can have the wrong sign where couplings compete.", "A coupling's neighbours are the number of such pairs that an atom of its first site has, on average.", "With the same couplings, quantum spins S would have mean-field and Curie–Weiss temperatures (S + 1)/S times as large as these classical ones.", "The remaining notes are on the crystal's structure and ground state.", "Without a U, the gap in r²SCAN+rVV10 of a compound with moments on an open d shell can be several times too narrow.", "r²SCAN+rVV10 can choose the wrong magnetic order, or give one to a crystal that really has none."], "caution": "Some of these results are doubtful; see the notes after them.", "values": {"neel_temperature_K": null, "mean_field_temperature_K": null, "curie_weiss_temperature_K": -63, "model_keeps_the_order": null, "magnon_bandwidth_meV": null, "mean_spins_with_what_they_induce_μB": {"Co": 3.0}, "chief_couplings": [{"pair": "Co–Co", "distance_Å": 6.93, "neighbours": 8, "spins": "half opposed", "J_meV": -0.85}, {"pair": "Co–Co", "distance_Å": 8.16, "neighbours": 4, "spins": "opposed", "J_meV": -2.39}]}, "structure": {"cell": {"a": 5.773, "c": 11.208}, "sites": [["Co", "2a", 0, 0, 0], ["In", "4d", 0, 0.5, 0.25], ["Se", "8i", 0.2429, 0.2429, 0.3937]], "relaxed_in": "r²SCAN+rVV10", "starting_structure": "a calculated one from the Open Quantum Materials Database"}, "ground_state": {"method": "r²SCAN+rVV10", "program": "dft", "energy_above_hull_meV_per_atom": 0, "magnetic_order": "antiferromagnetic"}, "notes_on_the_results": {"notes": ["They are fitted to E = −Σ J e·e over pairs of unit vectors, so a positive J favours parallel spins. There are 3 couplings, out to 8.2 Å, which take in those of longer bonds. Of the couplings, 1 is too small to tell from none, and taken as none. The fit misses the energies by 0.33 meV per spin, where those energies span 13 meV per spin. So large a misfit could hide weak couplings that matter, so the results are rough.", "All of one atom's couplings add up to: Co +9.57 meV. In such a sum each counts as positive where it favours this order. In the model, parallel spins lie 13 meV per spin above this order, with the structure held.", "Cooled in UppASD, the model ends in a spiral or canted state, 0.30 meV per spin below this order. That gain is 5.9% of the cooled state's energy. In that state the Co–Co pairs at 6.93 Å that are parallel in this order have a mean cosine of −0.14, and the Co–Co pairs at 6.93 Å that are opposed in this order have a mean cosine of −0.19. The gain is under twice what the fit misses its own energies by, so it doesn't show which state is really lower.", "In a classical Monte Carlo (UppASD) the cooled state orders at 22 K, against 39 K in mean field. Since that state isn't the collinear order that was calculated, neither of its temperatures is given as a value."]}, "run_times": {"this_property": ["r²SCAN+rVV10 single point, 6 runs (14 atoms, spin-polarised): from 14 s (32 k-points) to 31 s (36 k-points) on 4 vCPUs (AMD EPYC), summing to 2.3 min.", "r²SCAN+rVV10 single point, 6 runs (28 atoms, spin-polarised): from 14 s (15 k-points) to 24 s (18 k-points) on 16 vCPUs (AMD EPYC), summing to 1.8 min.", "UppASD, classical Heisenberg Monte Carlo temperature scan with the model's ground state (2 spins and 12 couplings per cell, supercells of some thousands of spins): 57 s on 16 vCPUs (AMD EPYC).", "Together these used 53 vCPU-minutes."]}}